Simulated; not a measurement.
{"formula": "MnFeCo2P2", "space_group": "Pmc2_1", "property": "magnetic ground state among collinear orders", "method": {"name": "r²SCAN", "program": "dft", "known_error": "On metals of V to Ni other than oxides and halides in our tests, it told rightly whether a magnet has a net moment or is an antiferromagnet in 82 of 96, made strong magnets' net moments 14% too large on average, and gave moments to 13 of 22 that have no magnetic order. Its competing phases and elements may have used any of our builds. Put on one zero, their energies agreed within 0.13 meV per atom in nine of ten, but about one magnetic run in fifty ended in another state."}, "notes": ["The moments are spins alone, and a site's is that within a sphere whose radius is about 0.4 of its atom's shortest bond.", "A label such as Co1 counts that element's sites, in the structure's order.", "Moments that are too large can reverse the polarisation's sign, as they do in iron.", "r²SCAN puts the magnetic metals Cr, Fe and Co too low in energy beside many of their compounds, so one that has been made can seem unstable, most of all where that element is among its competing phases.", "In our tests r²SCAN made most magnetic metals' net moments too large, a few by over half. A weak moment can be several times too large, and even a large one may not be real."], "caution": "Some of these results are doubtful; see the notes after them.", "structure": {"cell": {"a": 3.464, "b": 6.467, "c": 5.925}, "sites": [["Mn", "2a", 0, 0.0855, 0], ["Fe", "2b", 0.5, 0.1905, 0.33], ["Co", "2a", 0, 0.3165, 0.6189], ["Co", "2b", 0.5, 0.4104, 0.9386], ["P", "2a", 0, 0.3815, 0.2536], ["P", "2b", 0.5, 0.1269, 0.7033]], "relaxed_in": "r²SCAN", "starting_structure": "a calculated one, made by putting other elements into a structure from the Materials Project or the Crystallography Open Database and relaxing it with the learned potential PET-OMat"}, "values": {"magnetic_order": "ferromagnetic", "kind_of_order_is_decided_in_this_method": true, "net_moment_μB_per_formula_unit": 5.15, "magnetisation_T": 0.9, "site_moments_μB": {"Mn": 3.23, "Fe": 0.6, "Co1": 0.24, "Co2": 1.32, "P2": -0.07}, "spin_polarisation_at_fermi_level_percent": -31, "list_of_orders": [{"order": "parallel spins", "energy_meV_per_magnetic_atom": 0}, {"order": "spins opposed in all of the Co2–Mn pairs at 2.75 Å, none of the Mn–Mn pairs at 3.16 Å, all of the Co2–Co2 pairs at 3.18 Å and none at 6.08 Å", "energy_meV_per_magnetic_atom": 41}, {"order": "spins opposed in none of the Co2–Mn pairs at 2.75 Å, all of the Mn–Mn pairs at 3.16 Å, all of the Co2–Co2 pairs at 3.18 Å and all at 6.08 Å", "energy_meV_per_magnetic_atom": 42}]}, "ground_state": {"method": "r²SCAN", "program": "dft", "energy_above_hull_meV_per_atom": 53}, "notes_on_the_results": {"notes": ["By their coarse meshes of k-points, the list's energies can be several meV off.", "The polarisation is averaged over about 0.1 eV, and is negative since it favours the minority spin.", "Another structure of this formula, one from our own calculations in space group P2_1/m, lies 53 meV per atom below the crystal.", "This is the lowest state found from 38 collinear starts. The list's distances and energies, per magnetic atom, are from rougher runs with fewer k-points, on the structure relaxed from parallel spins. With the two compared states relaxed and with the full k-points, the best other state (spins opposed in none of the Co2–Mn pairs at 2.75 Å, all of Mn–Mn at 3.16 Å, all of Co2–Co2 at 3.18 Å and all at 6.08 Å) lies 29 meV per magnetic atom higher. The list leaves out further states, from +84 up. The atoms that count as magnetic here are all of the Mn, all of the Fe and half of the Co."]}}